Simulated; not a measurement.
{"formula": "LaAg3P2S8", "space_group": "C2/c", "property": "point defect", "of": {"defect": "N on S's site", "site": ["S", "8f", 0.1391, 0.2494, 0.3094]}, "method": {"name": "r²SCAN supercell at one k-point, searched from several starting structures in PBEsol, corrected for its size, and set against HSE06's band edges", "program": "VASP 6.6.1, with our DFT code for the band edges and the permittivity, and pydefect 0.10.1 for the correction", "known_error": "Twenty-four acceptors' levels were 0.26 eV from measured ones on average, and mostly too deep; formation energies were 0.5 eV off for Schottky and Frenkel pairs, nearly all in halides, and a like calculation of neutral oxygen vacancies was 0.8 eV off."}, "notes": ["N₂ is taken as no richer than at 1000 K and 1 bar, and all else is at 0 K.", "The remaining notes are on the crystal's structure and ground state.", "r²SCAN puts Cu's and Ag's filled d levels too high, so such a compound's gap is typically 0.6 to 1.1 eV too narrow, and can close."], "caution": "Some of these results are doubtful; see the notes after them.", "values": {"host_band_gap_eV": 3.04, "stable_charges": [0, -1], "transition_levels": [{"charges": "0/-1", "above_valence_band_eV": 0.73, "below_conduction_band_eV": 2.31}], "formation_energy_with_fermi_level_at_valence_band_top_eV": {"+1": 2.98, "0": 2.46, "-1": 3.18}, "formation_energy_with_fermi_level_in_mid_gap_eV": 1.66, "growth_for_these_energies": {"favours_the_defect": "most", "chemical_potentials_from_elements_at_0_K_eV": {"N": -1.03, "S": -0.51}, "in_equilibrium_with": ["the phases into which the crystal would decompose, in its place", "elemental Ag", "N₂ gas at 1000 K and 1 bar", "solid Ag₃PS₄ from the Materials Project", "solid Ag₃P₁₁ from the Materials Project"]}, "unpaired_electrons": {"0": 1, "-1": 0}}, "structure": {"cell": {"a": 16.995, "b": 9.477, "c": 9.63, "beta": 123.26}, "sites": [["Ag", "4e", 0, 0.0688, 0.25], ["Ag", "8f", 0.1488, 0.1105, 0.7663], ["La", "4e", 0, 0.4631, 0.25], ["P", "8f", 0.1003, 0.2504, 0.0679], ["S", "8f", 0.0402, 0.3131, 0.5756], ["S", "8f", 0.1256, 0.0516, 0.0173], ["S", "8f", 0.1391, 0.2494, 0.3094], ["S", "8f", 0.172, 0.3988, 0.0269]], "relaxed_in": "r²SCAN", "starting_structure": "a guess, made by putting other elements into another crystal's structure, and relaxing or resizing it with learned potentials"}, "ground_state": {"method": "r²SCAN", "program": "our DFT code", "energy_above_hull_meV_per_atom": 12, "magnetic_order": "none"}, "notes_on_the_results": {"notes": ["Charges from +1 to −1 were calculated, in a supercell of 56 atoms whose images lie 9.5 Å apart. There, at one mean-value k-point, away from Γ, VASP relaxed ten defect structures with PBEsol, and then, with r²SCAN, the best at each charge that the defect held. A relaxation stops, often at its first step in the second functional, once it is predicted to gain under 4 meV more in the first or 8 meV in the second, and that gain is counted. One that runs out of steps may have up to 50 meV left. The size correction (after Kumagai and Oba) uses a static permittivity of 7.1 to 12.4 by axis. Of three sites it is on the one that is lowest at a charge of −1, by 0.11 and 0.43 eV in PBEsol. Its other charges were started only there, and on another site its levels may differ. Of the four sites that S has, only three were calculated.", "Aligned by the mean electrostatic potential, HSE06's valence-band top lies 0.47 eV below r²SCAN's, and its conduction-band bottom 0.27 eV above r²SCAN's, whose gap is 2.30 eV with the supercell's settings. Unless it is said below, a deep level stays put while those edges move, so its depth changes by that edge's shift.", "At a charge of −1, it has 1 P at 1.57 Å, 1 La at 2.30 Å and 1 Ag at 2.36 Å, where S had 1 P at 2.04 Å, 1 Ag at 2.71 Å and 1 La at 2.92 Å, and lies 0.6 Å off the site. At a charge of 0, with one unpaired electron and 51% of the atoms' spin on one N, one Ag and three S, it has 1 P at 1.58 Å, 1 Ag at 2.32 Å and 1 La at 2.34 Å, where S had 1 P at 2.04 Å, 1 Ag at 2.71 Å and 1 La at 2.92 Å, and lies 0.6 Å off the site.", "These energies put the crystal 12 meV per atom above its competing phases of other formulas, which is within the functional's error, so it is taken as level with them, which narrows the chemical potentials' range or fixes them.", "The following capture's numbers are only for information, and aren't settled, since its level may in truth be shallow. At a charge of 0 the defect can capture an electron from the conduction-band bottom, which frees 2.31 eV. The atoms then move, by 2.3 amu^½ Å in mass-weighted distance, and give 0.23 eV to phonons, so the emission peaks at 2.09 eV. Of that relaxation, 0.13 eV is the correction for the cell's size, mostly for the ions' polarisation beyond it. The motion and its forces are only those within the cell. By the forces that set off that motion, the phonons' mean energy is 43 meV, and so the Huang–Rhys factor is 5.3. That makes the band 0.23 eV wide at half its height in the cold, and 0.28 eV at 300 K. The two states' parabolas cross 4.8 eV up, which is the classical barrier to capture without light. Any error in HSE06's gap passes into these energies.", "Much of the conduction-band bottom lies on La, whose 4f levels r²SCAN misplaces, so the defect's levels are less sure than usual.", "At a charge of +1, where it isn't stable, the last carriers may be the band's own, which only so small a cell holds near the defect. The depth of the level (0/−1) is nearly all the valence-band top's move to HSE06's and the size correction, so it may in truth be shallow. Only the nearest neighbours are listed, so longer bonds may be left out. HSE06 often makes so wide a gap too narrow, by a few tenths of an eV or, in the widest, by over 2 eV, so levels may lie further from one edge or both than is given, and one just inside the true gap may be missed. The edges' error also passes into the formation energies of charged states, and of those with a shallow or localised carrier."]}, "run_times": {"this_property": ["Our DFT code, r²SCAN single point (28 atoms, 16 k-points): 10 s on 4 vCPUs (AMD EPYC).", "Our DFT code, HSE06 single point with band energies (28 atoms, 16 k-points, bands at 4 k-points): 3.6 min on 32 vCPUs (Intel Xeon).", "Our DFT code, r²SCAN single point with band energies (28 atoms, 3×3×3 k-mesh, bands at 4 k-points): 15 s on 16 vCPUs (Intel Xeon).", "Our DFT code, r²SCAN DFPT Γ-point phonons, permittivity and Born charges with their ground state (28 atoms, 3×3×3 k-mesh, further k-points of its own for the field's response): 4.0 min on 16 vCPUs (Intel Xeon).", "pydefect, finite-size charge corrections, 18 runs: 2 to 3 s each on 4 vCPUs (AMD EPYC), summing to 43 s.", "Its runs, timed or not, include those on the perfect crystal, and any on an element, but not those behind its hull of competing phases."]}}